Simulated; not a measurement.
{"formula": "LaPS4", "space_group": "I4_1/acd", "property": "Bader charges", "method": {"name": "r²SCAN+rVV10, with Bader's analysis of the density", "program": "our DFT code", "known_error": "In our tests on over 100 crystals, our DFT code's and VASP's mean charges of an element differed by 0.01 e in the median, and by about 0.3 e at most, in perchlorates, where our DFT code's match a calculation with all the electrons."}, "notes": ["A Bader charge is not an oxidation state: in a salt it's usually smaller, and in an alloy it also counts how the atoms share the space.", "Our own script averages the atoms' charges, and gives any maximum of the density on a bond between two like atoms of a non-metal or metalloid to those atoms.", "The remaining notes are on the crystal's structure and ground state.", "The gap in r²SCAN+rVV10 is typically 20 to 30% too narrow, by our tests."], "caution": "The crystal's structure or ground state is in some doubt; see the notes after the results.", "structure": {"origin_choice": 2, "cell": {"a": 11.003, "c": 19.516}, "sites": [["La", "8a", 0, 0.25, 0.375], ["La", "8b", 0, 0.25, 0.125], ["P", "16e", 0.0363, 0, 0.25], ["S", "32g", 0.0703, 0.0017, 0.8356], ["S", "32g", 0.095, 0.112, 0.0018]], "relaxed_in": "r²SCAN+rVV10", "starting_structure": "a calculated one from the Materials Project"}, "values": {"mean_charges_e": {"La": 1.97, "P": 1.63, "S": -0.9}, "mean_basin_volumes_Å3": {"La": 21.0, "P": 10.0, "S": 29.1}}, "ground_state": {"method": "r²SCAN+rVV10", "program": "our DFT code", "energy_above_hull_meV_per_atom": 0, "magnetic_order": "none"}, "notes_on_the_results": {"notes": ["The remaining notes are on the crystal's structure and ground state.", "Learned potentials relaxed some other structures of this formula and put them higher, and DFT didn't calculate them, so one may still be lower."]}, "run_times": {"this_property": ["Our DFT code, r²SCAN+rVV10 single point with Bader charges (48 atoms, 32 k-points): 37 s on 16 vCPUs (AMD EPYC)."]}}